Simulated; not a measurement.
{"formula": "BaLa2O4", "space_group": "Fd-3m", "property": "Bader charges", "method": {"name": "r²SCAN, with Bader's analysis of the density", "program": "our DFT code", "known_error": "In our tests on over 100 crystals, our DFT code's and VASP's mean charges of an element differed by 0.01 e in the median, and by about 0.3 e at most, in perchlorates, where our DFT code's match a calculation with all the electrons."}, "notes": ["A Bader charge is not an oxidation state: in a salt it's usually smaller, and in an alloy it also counts how the atoms share the space.", "Our own script averages the atoms' charges, and gives any maximum of the density on a bond between two like atoms of a non-metal or metalloid to those atoms.", "The remaining notes are on the crystal's structure and ground state.", "The gap in r²SCAN is typically 20 to 30% too narrow, by our tests."], "caution": "The crystal's structure or ground state is in some doubt; see the notes after the results.", "structure": {"origin_choice": 2, "cell": {"a": 10.492}, "sites": [["Ba", "8a", 0.125, 0.125, 0.125], ["La", "16d", 0.5, 0.5, 0.5], ["O", "32e", 0.2679, 0.2679, 0.2679]], "relaxed_in": "r²SCAN", "starting_structure": "a calculated one from the Materials Project"}, "values": {"mean_charges_e": {"Ba": 1.54, "La": 2.08, "O": -1.42}, "mean_basin_volumes_Å3": {"Ba": 30.3, "La": 19.6, "O": 18.7}}, "ground_state": {"method": "r²SCAN", "program": "our DFT code", "energy_above_hull_meV_per_atom": 22, "magnetic_order": "none"}, "notes_on_the_results": {"notes": ["The remaining notes are on the crystal's structure and ground state.", "The crystal lies 22 meV per atom above another structure of this formula, one from the Materials Project in space group Pnma."]}, "run_times": {"this_property": ["Our DFT code, r²SCAN single point with Bader charges (14 atoms, 5×5×5 k-mesh): 10 s on 4 vCPUs (AMD EPYC)."]}}